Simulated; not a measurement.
{"formula": "Ca2Pd3AuGa4", "space_group": "P-4m2", "property": "relaxed structure and formation energy", "method": {"name": "r²SCAN", "program": "dft", "known_error": "On alloys and other crystals with few anions or none in our tests, it missed measured formation enthalpies by 0.05 eV per atom and volumes by 1.5% on average. Its competing phases and elements may have used any of our builds. Put on one zero, their energies agreed within 0.13 meV per atom in nine of ten, but about one magnetic run in fifty ended in another state."}, "notes": ["A learned potential took the relaxation's first steps, and DFT finished it. No distortion of lower symmetry was looked for, except any that an order of spins or orbitals brings, so the crystal may be unstable against one.", "The values with spin–orbit coupling rest on a further run, with no atom moved. All the others leave it out.", "The hull is built from a list of measured and predicted phases of these elements, in the same method. Most of those were relaxed by a learned potential and then loosely by DFT, which in a few left the potential's cell as it was.", "In our tests the cohesive energies of 22 transition metals missed by 0.4 eV per atom on average, and a compound carries its elements' errors in proportion.", "The states at the Fermi level are averaged over about 0.1 eV.", "A label such as Pd1 counts that element's sites, in the structure's order.", "The formation energy is relative to fcc Ca, fcc Pd (ferromagnetic in r²SCAN, unlike the real metal; the moments lower that metal by about 10 meV per Pd atom), fcc Au and α-Ga.", "Our list of phases has no other structure of this formula, so none was compared."], "values": {"formation_energy_eV_per_atom": -0.712, "energy_above_hull_meV_per_atom": 45, "cohesive_energy_eV_per_atom": 3.84, "band_gap_eV": 0.0, "states_at_fermi_level_per_eV_per_atom": 0.5, "unenhanced_sommerfeld_coefficient_mJ_per_K2_per_mol_of_atoms": 1.17, "density_g_per_cm3": 7.56, "volume_Å3_per_atom": 19.21, "magnetic_order": "none", "formation_energy_with_spin_orbit_eV_per_atom": -0.715, "band_gap_with_spin_orbit_eV": 0.0, "states_at_fermi_level_with_spin_orbit_per_eV_per_atom": 0.5, "dimensions_of_bonding": 3, "is_polar": false, "nearest_neighbours_Å": {"Pd–Ga": 2.46, "Au–Ga": 2.55, "Ca–Ga": 3.29}, "neighbours": {"Ca": "8 Ga (4 at 3.29 and 4 at 3.35 Å), 6 Pd (4 at 3.30 and 2 at 3.36 Å) and 2 Au at 3.36 Å", "Pd1": "4 Ga at 2.55 Å, 4 Au at 3.06 Å and 4 Ca at 3.36 Å [distorted cuboctahedron]", "Pd2": "5 Ga (1 at 2.46 and 4 at 2.53 Å) and 4 Ca at 3.30 Å", "Au": "4 Ga at 2.55 Å, 4 Pd at 3.06 Å and 4 Ca at 3.36 Å [distorted cuboctahedron]", "Ga1 and Ga2": "4 Pd at 2.53 Å, 4 Ga at 3.06 Å and 4 Ca at 3.35 Å [distorted cuboctahedron]", "Ga3": "3 Pd (1 at 2.46 and 2 at 2.55 Å), 2 Au at 2.55 Å and 4 Ca at 3.29 Å"}, "lowest_mixture_of_other_formulas": [{"formula": "CaPd3Ga2", "space_group": "Imma", "share_of_atoms": 0.4, "formation_energy_eV_per_atom": -0.818, "structure_is_from": "our own calculations"}, {"formula": "CaAuGa", "space_group": "Imm2", "share_of_atoms": 0.3, "formation_energy_eV_per_atom": -0.776, "structure_is_by_analogy": true}, {"formula": "CaPdGa3", "space_group": "Cmcm", "share_of_atoms": 0.167, "formation_energy_eV_per_atom": -0.653, "structure_is_by_analogy": true}, {"formula": "PdGa", "space_group": "P2_13", "share_of_atoms": 0.133, "formation_energy_eV_per_atom": -0.656, "structure_is_from": "the Materials Project"}], "energy_above_that_mixture_meV_per_atom": 45}, "structure": {"cell": {"a": 4.324, "c": 10.275}, "sites": [["Ca", "2g", 0, 0.5, 0.2506], ["Pd", "1a", 0, 0, 0], ["Pd", "2g", 0, 0.5, 0.6287], ["Au", "1b", 0.5, 0.5, 0], ["Ga", "1c", 0.5, 0.5, 0.5], ["Ga", "1d", 0, 0, 0.5], ["Ga", "2g", 0, 0.5, 0.8679]], "relaxed_in": "r²SCAN", "before_relaxation": {"source": "a calculated one from the Alexandria database", "space_group": "P-4m2", "cell": {"a": 4.425, "c": 10.132}, "sites": [["Ca", "2g", 0, 0.5, 0.2488], ["Pd", "1a", 0, 0, 0], ["Pd", "2g", 0, 0.5, 0.6257], ["Au", "1b", 0.5, 0.5, 0], ["Ga", "1c", 0.5, 0.5, 0.5], ["Ga", "1d", 0, 0, 0.5], ["Ga", "2g", 0, 0.5, 0.869]]}}, "notes_on_the_results": {"notes": ["The CaAuGa in the mixture lies 7 meV per atom below a measured form, which is in space group Pnma (COD 1510615).", "No lower state came from starting with parallel or opposed spins."]}, "run_times": {"relaxation_and_ground_state": ["The learned potential PET-MAD, first guess at the structure, which DFT may not use (10 atoms): 19 s on 4 vCPUs (AMD EPYC).", "r²SCAN single point, 9 runs (10 atoms): from 13 s (196 k-points, light settings) to 35 s (486 k-points) on 4 vCPUs (AMD EPYC), summing to 3.4 min.", "r²SCAN single point, 3 runs (20 atoms, spin-polarised, light settings): from 18 s (98 k-points) to 32 s (96 k-points) on 16 vCPUs (AMD EPYC), summing to 72 s.", "r²SCAN relaxation (10 atoms, 196 k-points, 7 steps): 55 s on 4 vCPUs (AMD EPYC).", "r²SCAN relaxation (10 atoms, 486 k-points, 6 steps): 23 s on 16 vCPUs (AMD EPYC).", "r²SCAN single point with band energies (10 atoms, 256 k-points, bands at 126 k-points): 17 s on 16 vCPUs (AMD EPYC).", "r²SCAN single point with density of states (10 atoms, 147 k-points, 1,176-point k-mesh for the density of states): 18 s on 16 vCPUs (AMD EPYC).", "r²SCAN+SOC single point with density of states (10 atoms, 147 k-points, 1,176-point k-mesh for the density of states): 47 s on 16 vCPUs (AMD EPYC).", "Together these used 66 vCPU-minutes."]}}